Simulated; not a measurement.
{"formula": "MoPd5Au4", "space_group": "P4/mmm", "property": "optical response and colour of a metal", "method": {"name": "r²SCAN", "program": "dft", "known_error": "In our tests on 21 metals, its reflectance near 633 nm missed the measured one by 4 percentage points in the median, but by 19 to 28 in copper, TiN and AuAl₂, and in an earlier test by 38 in VN."}, "notes": ["The spectrum is that of independent particles, without local fields or spin–orbit coupling. The free electrons' damping isn't calculated, but taken as 0.1 eV. The transitions between bands are smeared by 0.1 eV, and their lifetimes, which would smooth peaks and dips, are left out.", "A reflectance is a flat surface's at normal incidence, and the colour is that of its mirror reflection in daylight. They and ε are means over polarisations. The film is free-standing and has that mean ε, and the sunlight is AM1.5G. The sphere is far smaller than the wavelength, and a value for a range is a mean over photon energy.", "r²SCAN puts the filled d bands of Au too high, so any transitions from them begin too low, in a true metal by some tenths of an eV.", "The lowest plasmon is taken as the first energy at which ε₁ rises through zero with an ε₂ under 2, or under 5 if that zero is sharp. The strongest peak of energy loss can lie far higher. Over 8 eV ε₁ often grazes zero, so the plasmon can be many eV wide, and another zero could have counted. Its energy hasn't been tested against measurement."], "structure": {"cell": {"a": 2.81, "c": 20.149}, "sites": [["Mo", "1a", 0, 0, 0], ["Pd", "1d", 0.5, 0.5, 0.5], ["Pd", "2h", 0.5, 0.5, 0.0929], ["Pd", "2h", 0.5, 0.5, 0.2981], ["Au", "2g", 0, 0, 0.1975], ["Au", "2g", 0, 0, 0.3991]], "relaxed_in": "r²SCAN", "starting_structure": "a calculated one from the Alexandria database"}, "values": {"unscreened_plasma_energy_of_free_electrons_eV": 5.65, "least_unscreened_plasma_energy_over_polarisations_eV": 4.01, "polarisation_of_plasmon_and_onset": "across c", "lowest_plasmon_eV": 22.53, "interband_onset_eV": null, "reflectance_percent": {"450 nm": 57, "550 nm": 60, "633 nm": 65, "650 nm": 65}, "permittivity_at_633_nm": {"ε1": -9.8, "ε2": 20}, "interband_ε2": {"0.5 eV": 76, "0.75 eV": 71, "1 eV": 42, "1.25 eV": 34, "1.5 eV": 26, "2 eV": 19, "3 eV": 13, "5 eV": 5.6}, "plasmonic_quality_−ε1/ε2_at_633_nm": 0.49, "colour_CIELAB": {"L*": 82, "a*": 2, "b*": 4, "C*": 4}, "sunlight_absorbed_by_an_opaque_piece_percent": 32, "daylight_through_a_10_nm_film_percent": 24, "width_of_hyperbolic_range_eV": 0.0, "absorption_of_a_small_sphere_in_water_um2_per_um3": {"400 to 700 nm": 16, "700 to 1350 nm": 3.9}, "mean_interband_ε2_from_800_to_2500_nm": 49}, "ground_state": {"method": "r²SCAN", "program": "dft", "energy_above_hull_meV_per_atom": 11, "magnetic_order": "none"}, "notes_on_the_results": {"notes": ["The free electrons' plasma energy is 5.65 eV (6.3 across c and 4.0 along c). The plasmon is given for light polarised across c, where the crystal conducts best. That polarisation's ε₁ first rises through zero at 8.23 eV, but with an ε₂ of 2.8 that is too damped to count as a plasmon. With such a loss a zero counts only if its width is under a fifth of its energy, and this one's width is 7.15 eV. The lowest zero that is sharp, or has little loss, is the plasmon at 22.53 eV.", "For light polarised across c, the ε₂ of the transitions between bands is already over 1 at 0.3 eV, the lowest energy that is looked at, so no onset is given. A clear window, in which it stays under 1 just above the plasmon, is looked for only where the plasmon lies under 5 eV.", "The absorption of a small sphere of it in water has no strong, clear peak between 0.5 and 5 eV, but rises to 94 μm² per μm³ by 5 eV. The sphere's plasmon needs ε₁ near −3.5 and a small ε₂.", "From 7.63 eV to 8 eV, the highest that is looked at, ε₁ is negative for one polarisation and positive for another. But to count as hyperbolic it has to be larger in size than ε₂ in both, and no such range is 0.05 eV wide. Within that stretch it comes nearest at 7.87 eV, where ε is −0.28 + 2.9i across c and 0.27 + 2.7i along c."]}, "run_times": {"this_property": ["r²SCAN single point with independent-particle optics (10 atoms, 484 k-points, 242-point k-mesh for the optics, 173 bands, k·p interpolation between the k-points): 2.3 min on 4 vCPUs (AMD EPYC)."]}}